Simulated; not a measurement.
{"formula": "Ba2InTaO6", "space_group": "Fm-3m", "property": "infrared spectrum", "method": {"name": "r²SCAN, from the harmonic vibrations at Γ and the Born charges", "program": "dft", "known_error": "In our tests of r²SCAN on 200 measured infrared and Raman lines of 41 crystals, half of the frequencies were within 1.6% and nine in ten within 7%, soft ones worst, but no intensity was compared with a measurement."}, "notes": ["By symmetry, the optical modes are A1g + Eg + 2T2g, seen in Raman spectra alone; 4T1u, seen in infrared spectra alone; and T1g + T2u, seen in neither.", "The lines are at their harmonic, transverse frequencies. Stability away from Γ wasn't calculated. Intensities are areas, averaged over directions and for a mole of the formula as it's written. A relative one has the largest as 100, and is null where symmetry forbids the line. Only the main shares of the kinetic energy are given. A line with no motion named may still stretch bonds.", "The values leave out spin–orbit coupling.", "The remaining notes are on the crystal's structure and ground state.", "In a wide-gap oxide of Ti, V, Nb, Ta, Mo or W, the gap in r²SCAN is typically 0 to 15% below the measured edge of absorption, by our tests."], "caution": "Some of these results are doubtful; see the notes after them.", "structure": {"cell": {"a": 8.305}, "sites": [["Ba", "8c", 0.25, 0.25, 0.25], ["In", "4a", 0, 0, 0], ["Ta", "4b", 0.5, 0.5, 0.5], ["O", "24e", 0.2604, 0, 0]], "relaxed_in": "r²SCAN", "starting_structure": "a calculated one from the Materials Project"}, "values": {"infrared_active_lines": 4, "strongest_line_cm-1": 574, "its_intensity_km_per_mol": 3752, "total_intensity_km_per_mol": 10451, "highest_polar_longitudinal_frequency_cm-1": 707, "lines": [{"frequency_cm-1": 68, "symmetry": "T1g", "relative_intensity": null, "raman_active": false, "kinetic_energy": "O 100%"}, {"frequency_cm-1": 109, "symmetry": "T2g", "relative_intensity": null, "raman_active": true, "kinetic_energy": "Ba 100%"}, {"frequency_cm-1": 115, "symmetry": "T1u", "relative_intensity": 24, "raman_active": false, "kinetic_energy": "Ba 58%, Ta 17%, O 16%"}, {"frequency_cm-1": 215, "symmetry": "T1u", "relative_intensity": 72, "raman_active": false, "kinetic_energy": "In 64%, O 32%"}, {"frequency_cm-1": 230, "symmetry": "T2u", "relative_intensity": null, "raman_active": false, "kinetic_energy": "O 100%"}, {"frequency_cm-1": 256, "symmetry": "T1u", "relative_intensity": 82, "raman_active": false, "kinetic_energy": "Ta 51%, O 40%"}, {"frequency_cm-1": 386, "symmetry": "T2g", "relative_intensity": null, "raman_active": true, "kinetic_energy": "O 100%"}, {"frequency_cm-1": 555, "symmetry": "Eg", "relative_intensity": null, "raman_active": true, "kinetic_energy": "O 100%", "motion": "stretches Ta–O"}, {"frequency_cm-1": 574, "symmetry": "T1u", "relative_intensity": 100, "raman_active": false, "kinetic_energy": "O 98%", "motion": "stretches Ta–O"}, {"frequency_cm-1": 817, "symmetry": "A1g", "relative_intensity": null, "raman_active": true, "kinetic_energy": "O 100%", "motion": "stretches Ta–O"}]}, "ground_state": {"method": "r²SCAN", "program": "dft", "energy_above_hull_meV_per_atom": 0, "magnetic_order": "none"}, "notes_on_the_results": {"notes": ["The second strongest line, at 256 cm⁻¹, is 82% as strong as the strongest, so a small error could make them change places.", "The Born charges, as means over directions and each element's atoms, are 2.76 for Ba, 4.07 for In, 6.49 for Ta and −2.68 for O. A flat surface's strongest phonon polariton, at which the permittivity is −1, lies at 677 cm⁻¹."]}, "run_times": {"this_property": ["r²SCAN DFPT Γ-point phonons, permittivity and Born charges with their ground state (10 atoms, 4×4×4 k-mesh, 4×4×4 k-mesh for the density and further k-points of its own for the field's response): 30 s on 4 vCPUs (AMD EPYC)."]}}